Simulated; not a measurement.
{"formula": "SrCaSn2As2", "space_group": "P4mm", "property": "optical response and colour of a metal", "method": {"name": "r²SCAN+rVV10", "program": "dft", "known_error": "In our tests on 21 metals, its reflectance near 633 nm missed the measured one by 4 percentage points in the median, but by 19 to 28 in copper, TiN and AuAl₂, and in an earlier test by 38 in VN."}, "notes": ["The spectrum is that of independent particles, without local fields or spin–orbit coupling. The free electrons' damping isn't calculated, but taken as 0.1 eV. The transitions between bands are smeared by 0.1 eV, and their lifetimes, which would smooth peaks and dips, are left out.", "A reflectance is a flat surface's at normal incidence, and the colour is that of its mirror reflection in daylight. They and ε are means over polarisations. The film is free-standing and has that mean ε, and the sunlight is AM1.5G. The sphere is far smaller than the wavelength, and a value for a range is a mean over photon energy. The dip is the lowest clear local minimum from 390 to 750 nm, and its place is only rough.", "The lowest plasmon is taken as the first energy at which ε₁ rises through zero with an ε₂ under 2, or under 5 if that zero is sharp. The strongest peak of energy loss can lie far higher. Over 8 eV ε₁ often grazes zero, so the plasmon can be many eV wide, and another zero could have counted. Its energy hasn't been tested against measurement."], "structure": {"cell": {"a": 4.335, "c": 9.024}, "sites": [["Sr", "1a", 0, 0, 0], ["Ca", "1b", 0.5, 0.5, 0.3335], ["Sn", "1a", 0, 0, 0.6234], ["Sn", "1b", 0.5, 0.5, 0.7171], ["As", "1a", 0, 0, 0.3416], ["As", "1b", 0.5, 0.5, 0.0015]], "relaxed_in": "r²SCAN+rVV10", "starting_structure": "a calculated one from the Open Quantum Materials Database"}, "values": {"unscreened_plasma_energy_of_free_electrons_eV": 4.18, "least_unscreened_plasma_energy_over_polarisations_eV": 1.96, "polarisation_of_plasmon_and_onset": "across c", "lowest_plasmon_eV": 13.68, "interband_onset_eV": null, "reflectance_percent": {"450 nm": 34, "550 nm": 43, "633 nm": 46, "650 nm": 45}, "permittivity_at_633_nm": {"ε1": 5.4, "ε2": 9.7}, "dip_in_reflectance": {"wavelength_nm": 740, "reflectance_percent": 36}, "interband_ε2": {"0.5 eV": 3.3, "0.75 eV": 2.5, "1 eV": 3.9, "1.25 eV": 11, "1.5 eV": 7.7, "2 eV": 9.4, "3 eV": 9.9, "5 eV": 8.8}, "colour_CIELAB": {"L*": 72, "a*": 0, "b*": 10, "C*": 10}, "sunlight_absorbed_by_an_opaque_piece_percent": 54, "daylight_through_a_10_nm_film_percent": 41, "width_of_hyperbolic_range_eV": 0.39, "absorption_of_a_small_sphere_in_water_um2_per_um3": {"400 to 700 nm": 21, "700 to 1350 nm": 9.4}, "mean_interband_ε2_from_800_to_2500_nm": 5.8}, "ground_state": {"method": "r²SCAN+rVV10", "program": "dft", "energy_above_hull_meV_per_atom": 13, "magnetic_order": "none"}, "notes_on_the_results": {"notes": ["The free electrons' plasma energy is 4.18 eV (4.9 across c and 2.0 along c). The plasmon is given for light polarised across c, where the crystal conducts best. That polarisation's ε₁ first rises through zero at 1.15 eV, but with an ε₂ of 11 that is too damped to count as a plasmon. The lowest zero that is sharp, or has little loss, is the plasmon at 13.68 eV.", "Up to 8 eV, the mean ε₂ of the transitions between bands has local peaks of 11 at 1.3 eV, 10 at 2.5 eV and 12 at 4.2 eV. For light polarised across c, the ε₂ of the transitions between bands is already over 1 at 0.3 eV, the lowest energy that is looked at, so no onset is given. A clear window, in which it stays under 1 just above the plasmon, is looked for only where the plasmon lies under 5 eV.", "At 633 nm, by axis, ε is −1.7 + 12i across c and 20 + 5.9i along c. Depending on the polarisation, it reflects 48% across c and 41% along c, a contrast of 7 points.", "Between 0.5 and 5 eV, a small sphere of it in water absorbs with its most prominent peak at 1.60 eV, where its cross-section for each volume is 15 μm² per μm³ and ε is −1.7 + 7.8i for the polarisation that absorbs most. By 5 eV that cross-section has risen further, to 52. The sphere's plasmon needs ε₁ near −3.5 and a small ε₂.", "From 0.62 eV to 1.01 eV the crystal is hyperbolic: ε₁ is negative for one polarisation and positive for another, and in both larger in size than ε₂. The loss matters least at 0.92 eV, where ε is −13 + 5.5i across c and 11 + 4.7i along c. Its lower end is set by the positive ε₁, and just beyond it ε is 6.4 + 6.4i along c. Its upper end is set by the negative ε₁, and just beyond it ε is −5.7 + 6.5i across c."]}, "run_times": {"this_property": ["r²SCAN+rVV10 single point with independent-particle optics (6 atoms, 384 k-points, 192-point k-mesh for the optics, 97 bands, k·p interpolation between the k-points): 59 s on 4 vCPUs (AMD EPYC)."]}}